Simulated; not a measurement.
{"formula": "PbBi6PtI12", "space_group": "R-3", "property": "relaxed structure and formation energy", "method": {"name": "r²SCAN+rVV10", "program": "dft", "known_error": "On crystals of molecules or chains in our tests, it missed measured formation enthalpies by 0.07 eV per atom and volumes by 3% on average. Its competing phases and elements may have used any of our builds. Put on one zero, their energies agreed within 0.13 meV per atom in nine of ten, but about one magnetic run in fifty ended in another state."}, "notes": ["A learned potential took the relaxation's first steps, and DFT finished it. No distortion of lower symmetry was looked for, except any that an order of spins or orbitals brings, so the crystal may be unstable against one.", "The values with spin–orbit coupling rest on a further run, with no atom moved. All the others leave it out. In our tests on four compounds of Pb, formation energies lay 0.12 eV per atom below measured enthalpies on average without the coupling, and 0.03 below with it.", "The hull is built from a list of measured and predicted phases of these elements, in the same method. Most of those were relaxed by a learned potential and then loosely by DFT, which in a few left the potential's cell as it was.", "In our tests the cohesive energies of 22 transition metals missed by 0.4 eV per atom on average, and a compound carries its elements' errors in proportion.", "Without spin–orbit coupling, which lowers free atoms of Tl, Pb, Bi and Po, the cohesive energy is too high.", "A label such as I1 counts that element's sites, in the structure's order.", "Our list of phases has no other structure of this formula, so none was compared.", "Its band edges weren't searched for again with spin–orbit coupling, so its gap with that may be too wide. Its two gaps alone don't show whether spin–orbit coupling has inverted the bands.", "Without spin–orbit coupling, the gap in r²SCAN+rVV10 of a compound of Pb, Bi or Po can be far wider than the real one, as it is in PbTe and Bi₂Te₃.", "With spin–orbit coupling a gap in r²SCAN+rVV10 is usually too narrow, unless the bands are inverted, so it needn't be nearer the real one than the gap without."], "values": {"formation_energy_eV_per_atom": -0.494, "energy_above_hull_meV_per_atom": 0, "cohesive_energy_eV_per_atom": 2.59, "band_gap_eV": 1.4, "gap_is_direct": false, "least_direct_gap_eV": 1.52, "density_g_per_cm3": 6.53, "volume_Å3_per_atom": 40.4, "magnetic_order": "none", "formation_energy_with_spin_orbit_eV_per_atom": -0.43, "band_gap_with_spin_orbit_eV": 0.73, "least_direct_gap_with_spin_orbit_eV": 0.83, "dimensions_of_bonding": 1, "is_polar": false, "nearest_neighbours_Å": {"Bi–Pt": 2.73, "Bi–I": 3.1, "Pb–I": 3.23}, "neighbours": {"Pb": "6 I at 3.23 Å [PbI₆ octahedron]", "Bi": "1 Pt at 2.73 Å and 5 I (4 at 3.10 to 3.24 and 1 at 3.71 Å)", "Pt": "6 Bi at 2.73 Å [octahedron]", "I1": "3 Bi (2 at 3.10 and 1 at 3.71 Å, the nearest two 76° apart)", "I2": "2 Bi at 3.21 and 3.24 Å and 1 Pb at 3.23 Å"}, "shortest_distances_of_other_pairs_Å": {"Bi–Bi": 3.83}, "lowest_mixture_of_other_formulas": [{"formula": "BiI3", "space_group": "R-3", "share_of_atoms": 0.667, "formation_energy_eV_per_atom": -0.513, "structure_is_from": "the Materials Project"}, {"formula": "PtBi2", "space_group": "Pbca", "share_of_atoms": 0.15, "formation_energy_eV_per_atom": -0.274, "structure_is_from": "the Materials Project"}, {"formula": "PbI2", "space_group": "P6_3mc", "share_of_atoms": 0.15, "formation_energy_eV_per_atom": -0.732, "structure_is_from": "the Materials Project"}, {"formula": "Bi", "share_of_atoms": 0.033}], "energy_above_that_mixture_meV_per_atom": -1}, "structure": {"cell": {"a": 15.948, "c": 11.006}, "sites": [["Pb", "3a", 0, 0, 0], ["Bi", "18f", 0.0544, 0.1603, 0.3595], ["Pt", "3b", 0, 0, 0.5], ["I", "18f", 0.0318, 0.6028, 0.1725], ["I", "18f", 0.0616, 0.1866, 0.8299]], "relaxed_in": "r²SCAN+rVV10", "before_relaxation": {"source": "a calculated one from the Open Quantum Materials Database", "space_group": "R-3", "cell": {"a": 16.268, "c": 11.207}, "sites": [["Pb", "3a", 0, 0, 0], ["Bi", "18f", 0.0555, 0.1593, 0.3613], ["Pt", "3b", 0, 0, 0.5], ["I", "18f", 0.0362, 0.6069, 0.171], ["I", "18f", 0.0626, 0.1832, 0.8273]]}}, "notes_on_the_results": {"notes": ["Through its 6 I, Pb shares edges with 6 Bi. Through its 5 I, Bi shares edges with 1 Pb and 1 Bi, and corners with 6 Bi (Bi–I–Bi 74 to 167°). That count leaves out Pt.", "The strongest bonds, judged by their lengths, form chains, and the shortest contact between those is Bi–I at 3.71 Å.", "The formation energy is relative to fcc Pb, rhombohedral Bi, fcc Pt and solid I₂.", "No moments survive from a start with parallel spins.", "The band gap is indirect, from the zone-boundary point k = (0, 1, 0.5) to the zone-boundary point k = (0.5, 0.5, 0). The least direct gap lies at the zone-boundary point k = (0, 1, 0.5). Here k is in the reciprocal axes of the conventional cell."]}, "run_times": {"relaxation_and_ground_state": ["r²SCAN+rVV10 single point (20 atoms, 3×3×3 k-mesh, spin-polarised): 12 s on 16 vCPUs (AMD EPYC).", "r²SCAN+rVV10 single point (20 atoms, 2×2×2 k-mesh): 16 s on 4 vCPUs (AMD EPYC).", "r²SCAN+rVV10 relaxation, 2 runs (20 atoms): 14 s (4×4×4 k-mesh, 2 steps) and 23 s (3×3×3 k-mesh, 9 steps) on 16 vCPUs (AMD EPYC).", "r²SCAN+rVV10 single point with band energies, 4 runs (20 atoms, 3×3×3 k-mesh): from 14 s (bands at 20 k-points) to 20 s (bands at 26 k-points) on 16 vCPUs (AMD EPYC), summing to 68 s.", "r²SCAN+rVV10+SOC single point with band energies (20 atoms, 2×2×2 k-mesh, bands at 9 k-points): 24 s on 16 vCPUs (AMD EPYC).", "Together these used 39 vCPU-minutes."]}}